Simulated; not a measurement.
{"formula": "HfTi4In5", "space_group": "P4/mmm", "property": "Bader charges", "method": {"name": "r²SCAN, with Bader's analysis of the density", "program": "our DFT code", "known_error": "In our tests on over 100 crystals, our DFT code's and VASP's mean charges of an element differed by 0.01 e in the median, and by about 0.3 e at most, in perchlorates, where our DFT code's match a calculation with all the electrons."}, "notes": ["Sites are numbered by element in the order of the structure's list, and are given only where an element's atoms differ by 0.05 e or more.", "A Bader charge is not an oxidation state: in a salt it's usually smaller, and in an alloy it also counts how the atoms share the space.", "Our own script averages the atoms' charges, and gives any maximum of the density on a bond between two like atoms of a non-metal or metalloid to those atoms.", "Electrons between the atoms, as in an electride, count as an atom's unless the density has a maximum there.", "The values leave out spin–orbit coupling."], "caution": "The crystal's structure or ground state is in some doubt; see the notes after the results.", "structure": {"cell": {"a": 3.006, "c": 21.765}, "sites": [["Hf", "1a", 0, 0, 0], ["Ti", "2g", 0, 0, 0.2034], ["Ti", "2g", 0, 0, 0.4013], ["In", "1d", 0.5, 0.5, 0.5], ["In", "2h", 0.5, 0.5, 0.1054], ["In", "2h", 0.5, 0.5, 0.3025]], "relaxed_in": "r²SCAN", "starting_structure": "a calculated one from the Alexandria database"}, "values": {"mean_charges_e": {"Hf": 0.75, "Ti": 0.88, "In": -0.85}, "charges_of_unlike_sites_e": {"In1": -0.88, "In2": -0.82, "In3": -0.88}, "mean_basin_volumes_Å3": {"Hf": 18.1, "Ti": 14.1, "In": 24.5}}, "ground_state": {"method": "r²SCAN", "program": "our DFT code", "energy_above_hull_meV_per_atom": 7, "magnetic_order": "antiferromagnetic"}, "notes_on_the_results": {"notes": ["The remaining notes are on the crystal's structure and ground state.", "Only some starts reach its moments, and DFT often gives such a metal moments that the real one lacks, so this one's may not be real.", "In its magnetic order, a distortion strains the crystal by up to 0.5%, which is averaged out in the structure that is given."]}, "run_times": {"this_property": ["Our DFT code, r²SCAN single point with Bader charges (20 atoms, 256 k-points, spin-polarised): 2.5 min on 16 vCPUs (AMD EPYC)."]}}